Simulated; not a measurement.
{"formula": "BaZn(SeO3)2", "space_group": "P2_1/c", "property": "effective masses", "method": {"name": "r²SCAN without spin–orbit coupling or phonons, as the bare bands' conductivity masses, averaged over each edge's carriers at 300 K", "program": "The DFT code and BoltzTraP2 26.3.1"}, "notes": ["A carrier's mass is the harmonic mean over directions.", "The distance to the next band is the least at one k-point, among the states within 0.1 eV of the edge.", "Coordinates of k are in the reciprocal axes of the conventional cell.", "The remaining notes are on the crystal's structure and ground state.", "A crystal with this formula and space group has been made, but this one began from another, predicted structure, and needn't have the same arrangement of atoms.", "The gap in r²SCAN is typically 20 to 30% too narrow, by our tests."], "caution": "Some of these results are doubtful; see the notes after them.", "structure": {"cell": {"a": 5.812, "b": 13.123, "c": 8.604, "beta": 92.92}, "sites": [["Ba", "4e", 0.21, 0.2003, 0.2045], ["Zn", "4e", 0.352, 0.6392, 0.5803], ["Se", "4e", 0.2483, 0.6324, 0.9489], ["Se", "4e", 0.2588, 0.0063, 0.7857], ["O", "4e", 0.009, 0.6754, 0.0288], ["O", "4e", 0.1556, 0.5785, 0.4168], ["O", "4e", 0.184, 0.6722, 0.7619], ["O", "4e", 0.3087, 0.1182, 0.8865], ["O", "4e", 0.4544, 0.7209, 1.0061], ["O", "4e", 0.4662, 0.0295, 0.2266]], "relaxed_in": "r²SCAN", "starting_structure": "a calculated one from the Alexandria database"}, "values": {"electron_mass_mₑ": 7.1, "electron_masses_by_direction_mₑ": {"at 10° from the normal to the bc plane": 5.5, "at 10° from c": 8.2, "along b": 8.5}, "electron_density_of_states_mass_mₑ": 11, "effective_density_of_conduction_states_at_300_K_per_cm3": 8.9e+20, "conduction_bottom_at": "near k = (0.45, 0, 0.29)", "distance_to_the_next_conduction_band_eV": 0.0, "hole_mass_mₑ": 4.3, "hole_masses_by_direction_mₑ": {"along b": 2.7, "at 15° from the normal to the ab plane": 4.0, "at 15° from a": 12}, "hole_density_of_states_mass_mₑ": 4.1, "effective_density_of_valence_states_at_300_K_per_cm3": 2.1e+20, "valence_top_at": "zone-boundary point k = (0.5, 0, 0)", "distance_to_the_next_valence_band_eV": 0.0}, "ground_state": {"method": "r²SCAN", "program": "dft", "energy_above_hull_meV_per_atom": 9, "magnetic_order": "none"}, "notes_on_the_results": {"notes": ["The remaining notes are on the crystal's structure and ground state.", "The crystal lies 9 meV per atom above another structure of this formula, one from the Materials Project in space group P2_1/c too but with its atoms arranged differently."], "on_the_method": {"known_error": "We have no test on bands as narrow as its electrons' and holes', whose masses depend strongly on the functional, and whose real carriers often hop as small polarons."}}, "run_times": {"this_property": ["r²SCAN single point with band energies, 5 runs (40 atoms, 16 k-points): from 26 s (bands at 33 k-points) to 2.2 min (bands at 320 k-points) on 16 vCPUs (AMD EPYC), summing to 8.0 min.", "r²SCAN single point with band energies (40 atoms, 16 k-points, bands at 1 k-point): 23 s on 4 vCPUs (AMD EPYC).", "BoltzTraP2, band interpolation and Boltzmann transport (40 atoms, 13 bands, 479 irreducible k-points): 7 s on 4 vCPUs (AMD EPYC).", "Together these used 2.2 vCPU-hours."]}}